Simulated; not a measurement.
{"formula": "Mg3TeO6", "space_group": "R3", "property": "lattice thermal conductivity", "of": {"temperature_K": 600}, "method": {"name": "the phonons' Boltzmann equation with three-phonon, four-phonon and isotope scattering, and wave-like tunnelling between branches, on forces from r²SCAN", "program": "The DFT code, phono3py 4.13 and FourPhonon 1.3, with our own scripts for the force constants", "known_error": "In our test of r²SCAN near 300 K on 44 crystals that are bonded in three dimensions, it lay typically 13% above single crystals' measured values and 50% above polycrystals', and one in ten was off by a factor of 2."}, "notes": ["The crystal is taken as perfectly ordered, and any mixing of its elements on one kind of site, as in a solid solution, would usually lower the conductivity, and greatly if their masses differ widely.", "The conductivity is a mean over directions, for the perfect lattice as it is at 0 K, whether or not that survives to this temperature.", "The force constants were fitted to the forces in 142 randomly displaced supercells, with Born charges found by perturbation theory with r²SCAN.", "The strongest bonds set the cubic forces' share, which says little of a loosely held atom.", "The carriers' medians are weighted by the heat that each mode carries, and that of the free path needn't be the product of the other two. These medians follow whichever modes still carry the heat, so more scattering can raise them.", "Branches are counted from the lowest at each wavevector.", "The phonons' mesh has 1,089 wavevectors, and a listed mode's share of the heat is that of all its equivalent wavevectors together. The modes nearest Γ also stand for the longer waves that the mesh misses, so their shares, and those of the lowest frequencies, depend on the mesh.", "Tunnelling between branches is in the conductivity, and is left out of the shares of the heat and of the medians.", "An element's sites are numbered in the order in which the structure lists them.", "Wavevectors q are in the reciprocal axes of the conventional cell.", "The values leave out spin–orbit coupling.", "The remaining notes are on the crystal's structure and ground state.", "The gap in r²SCAN is typically 20 to 30% too narrow, by our tests."], "caution": "The crystal's structure or ground state is in some doubt; see the notes after the results.", "structure": {"cell": {"a": 5.146, "c": 13.839}, "sites": [["Mg", "3a", 0, 0, 0], ["Mg", "3a", 0, 0, 0.2104], ["Mg", "3a", 0, 0, 0.4938], ["Te", "3a", 0, 0, 0.6991], ["O", "9b", 0.0352, 0.6983, 0.7698], ["O", "9b", 0.0451, 0.372, 0.2761]], "relaxed_in": "r²SCAN", "starting_structure": "a calculated one from the Open Quantum Materials Database"}, "values": {"conductivity_W_per_m_K": 5.3, "conductivity_by_axis_W_per_m_K": {"a": 5.4, "b": 5.4, "c": 5.1}, "isotopically_pure_conductivity_W_per_m_K": 5.3, "conductivity_in_100_nm_grains_W_per_m_K": 4.0, "conductivity_by_axis_within_one_100_nm_grain_W_per_m_K": {"a": 4.1, "b": 4.1, "c": 3.8}, "frequency_below_which_heat_is_carried_in_100_nm_grains_cm-1": {"50%": 104, "90%": 274}, "percent_of_heat_by_the_lowest_three_branches_in_100_nm_grains": 85, "lattice_thermal_diffusivity_mm2_per_s": 1.5, "isochoric_heat_capacity_MJ_per_m3_K": 3.57, "heat_carriers": {"median_free_path_nm": 21, "median_speed_km_per_s": 4.1, "median_lifetime_ps": 4.5, "percent_of_heat_capacity_that_carries_half_the_heat": 0.67}, "frequency_below_which_heat_is_carried_cm-1": {"50%": 89, "90%": 221}, "percent_of_heat_by_frequency_cm-1": {"0 to 50": 18, "50 to 100": 37, "100 to 150": 28, "150 to 200": 5, "200 to 250": 3, "250 to 300": 2, "300 to 350": 2, "over 350": 4}, "percent_of_heat_by_branch": {"1": 21, "2": 39, "3": 29, "4": 1, "5": 2, "6": 1, "7 to 30": 8}, "modes_that_carry_the_most_heat": [{"branch": 3, "at": "q = (1/11, 0, 0)", "equivalent_wavevectors": 6, "frequency_cm-1": 53, "speed_km_per_s": 7.7, "lifetime_ps": 17, "percent_of_heat": 7.4}, {"branch": 2, "at": "q = (1/11, 0, 1/3)", "equivalent_wavevectors": 6, "frequency_cm-1": 48, "speed_km_per_s": 4.5, "lifetime_ps": 32, "percent_of_heat": 4.9}, {"branch": 2, "at": "q = (1/11, 0, 0)", "equivalent_wavevectors": 6, "frequency_cm-1": 30, "speed_km_per_s": 4.4, "lifetime_ps": 27, "percent_of_heat": 3.9}, {"branch": 3, "at": "q = (0, 0, 1/3)", "equivalent_wavevectors": 2, "frequency_cm-1": 60, "speed_km_per_s": 7.3, "lifetime_ps": 19, "percent_of_heat": 3.4}, {"branch": 1, "at": "q = (0, 1/11, 1/3)", "equivalent_wavevectors": 6, "frequency_cm-1": 46, "speed_km_per_s": 4.4, "lifetime_ps": 18, "percent_of_heat": 2.6}, {"branch": 1, "at": "q = (1/11, 0, 0)", "equivalent_wavevectors": 6, "frequency_cm-1": 28, "speed_km_per_s": 4.3, "lifetime_ps": 18, "percent_of_heat": 2.4}, {"branch": 2, "at": "q = (0, 1/11, 1/3)", "equivalent_wavevectors": 6, "frequency_cm-1": 48, "speed_km_per_s": 4.5, "lifetime_ps": 13, "percent_of_heat": 2.0}, {"branch": 3, "at": "q = (1/11, 0, 1/3)", "equivalent_wavevectors": 6, "frequency_cm-1": 78, "speed_km_per_s": 7.0, "lifetime_ps": 5.3, "percent_of_heat": 1.9}], "heat_capacity_weighted_anharmonic_linewidth_percent_of_frequency": 2.6, "cubic_forces_at_classical_thermal_displacements_percent_of_harmonic": 19, "four_phonon_percent_of_heat_carrying_phonons_scattering": 7, "tunnelling_percent_of_conductivity": 10}, "ground_state": {"method": "r²SCAN", "program": "dft", "energy_above_hull_meV_per_atom": 10, "magnetic_order": "none"}, "notes_on_the_results": {"notes": ["The conductivity would be 7% higher without four-phonon scattering, and unchanged in the relaxation-time approximation.", "Our own correction for the longest sound waves, which phono3py's mesh samples poorly, gives 12% of the conductivity.", "The grains' walls are taken to scatter every phonon. The conductivity in grains includes 0.56 W/(m K) of tunnelling, which was calculated again with the walls' scattering added to the modes' widths. The values by axis within one grain include tunnelling.", "Tunnelling isn't calculated again for the mean values without four-phonon scattering and with one isotope of each element, but is held at 0.55 W/(m K).", "By the fitted force constants, the lowest optical mode at Γ is 224 cm⁻¹, moving the atoms mostly along c, with 77% of its kinetic energy on Mg (49% on Mg1 and 24% on Mg2) and 16% on Te; and the lowest mode of the waves that double the cell, at q = (0, 0, 3/2), is 116 cm⁻¹, moving the atoms mostly perpendicular to c, with 57% of its kinetic energy on Te, 29% on O (15% on O1 and 13% on O2) and 15% on Mg (10% on Mg1). A mode can be low because its atoms are heavy, so these shares needn't show which atom is held most loosely.", "A separate calculation of its harmonic spectrum, by frozen waves, found no imaginary mode at its own wavevectors.", "The remaining notes are on the crystal's structure and ground state.", "The crystal lies 10 meV per atom above another structure of this formula, one from the Materials Project in space group R-3."]}, "run_times": {"this_property": ["Drawing of randomly displaced supercells: 2 s on 4 vCPUs (AMD EPYC).", "r²SCAN single point, 144 runs: from 7 s (30 atoms, 9 k-points) to 24 s (50 atoms, 9 k-points) on 4 vCPUs (AMD EPYC), summing to 37 min.", "r²SCAN single point, 2 runs (50 atoms, 12 k-points): 8 to 11 s each on 16 vCPUs (AMD EPYC).", "r²SCAN DFPT permittivity and Born charges with their ground state (10 atoms, 98 k-points, further k-points of its own for the field's response): 10 s on 16 vCPUs (AMD EPYC).", "phono3py and FourPhonon, phonon Boltzmann transport with three-phonon scattering and randomly sampled four-phonon processes, after a fit of force constants to given forces (10 atoms, 1,089 three-phonon q-points): 4.3 min on 16 vCPUs (AMD EPYC).", "Together these used 3.7 vCPU-hours."]}}